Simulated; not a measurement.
{"formula": "La6CoRh2Pt", "space_group": "R3", "property": "relaxed structure and formation energy", "method": {"name": "r²SCAN", "program": "dft", "known_error": "On alloys and other crystals with few anions or none in our tests, it missed measured formation enthalpies by 0.05 eV per atom and volumes by 1.5% on average. Its competing phases and elements may have used any of our builds. Put on one zero, their energies agreed within 0.13 meV per atom in nine of ten, but about one magnetic run in fifty ended in another state."}, "notes": ["A learned potential took the relaxation's first steps, and DFT finished it. No distortion of lower symmetry was looked for, except any that an order of spins or orbitals brings, so the crystal may be unstable against one.", "The values with spin–orbit coupling rest on a further run, with no atom moved. All the others leave it out.", "The hull is built from a list of measured and predicted phases of these elements, in the same method. Most of those were relaxed by a learned potential and then loosely by DFT, which in a few left the potential's cell as it was.", "In our tests the cohesive energies of 22 transition metals missed by 0.4 eV per atom on average, and a compound carries its elements' errors in proportion.", "The states at the Fermi level are averaged over about 0.1 eV.", "A label such as La1 counts that element's sites, in the structure's order.", "The formation energy is relative to double hcp La, ferromagnetic fcc Co (lower in r²SCAN than its usual form), fcc Rh and fcc Pt.", "Our list of phases has no other structure of this formula, so none was compared.", "r²SCAN puts the magnetic metals Cr, Fe and Co too low in energy beside many of their compounds, so one that has been made can seem unstable, most of all where that element is among its competing phases. In our tests, the formation energies of CoSb, Co₂P, Zr₂Co, HfCo₂, FeGe, FeSi and Cr₃Si lay about 0.1 to 0.2 eV per atom above measured ones, but those of Pt's alloys with Cr or Fe (CrPt₃, FePt, FePt₃ and Fe₃Pt) lay about as far below."], "values": {"formation_energy_eV_per_atom": -0.563, "energy_above_hull_meV_per_atom": 81, "cohesive_energy_eV_per_atom": 5.05, "band_gap_eV": 0.0, "states_at_fermi_level_per_eV_per_atom": 0.71, "unenhanced_sommerfeld_coefficient_mJ_per_K2_per_mol_of_atoms": 1.67, "density_g_per_cm3": 7.33, "volume_Å3_per_atom": 29.29, "magnetic_order": "none", "formation_energy_with_spin_orbit_eV_per_atom": -0.554, "band_gap_with_spin_orbit_eV": 0.0, "states_at_fermi_level_with_spin_orbit_per_eV_per_atom": 0.72, "dimensions_of_bonding": 3, "is_polar": true, "nearest_neighbours_Å": {"La–Co": 2.78, "La–Rh": 2.86, "La–Pt": 2.96}, "neighbours": {"La1": "1 Co at 2.78 Å, 2 Rh at 2.86 and 2.95 Å, 1 Pt at 2.99 Å and 12 La at 3.96 to 4.21 Å", "La2": "1 Co at 2.88 Å, 2 Rh at 2.88 and 2.96 Å, 1 Pt at 2.96 Å and 10 La at 3.96 to 4.19 Å", "Co": "6 La (3 at 2.78 and 3 at 2.88 Å) and 1 Rh at 3.13 Å", "Rh1": "6 La (3 at 2.86 and 3 at 2.96 Å) and 1 Co at 3.13 Å", "Rh2": "6 La (3 at 2.88 and 3 at 2.95 Å) and 1 Pt at 3.11 Å", "Pt": "6 La (3 at 2.96 and 3 at 2.99 Å) and 1 Rh at 3.11 Å"}, "lowest_mixture_of_other_formulas": [{"formula": "La5Rh3", "space_group": "P-1", "share_of_atoms": 0.4, "formation_energy_eV_per_atom": -0.67, "structure_is_from": "Alexandria"}, {"formula": "La7Pt3", "space_group": "P6_3mc", "share_of_atoms": 0.333, "formation_energy_eV_per_atom": -0.844, "structure_is_from": "the Materials Project"}, {"formula": "La7Rh3", "space_group": "P6_3mc", "share_of_atoms": 0.167, "formation_energy_eV_per_atom": -0.572, "structure_is_from": "the Materials Project"}, {"formula": "Co", "share_of_atoms": 0.1}], "energy_above_that_mixture_meV_per_atom": 81}, "structure": {"cell": {"a": 7.163, "c": 19.775}, "sites": [["La", "9b", 0.0036, 0.6621, 0], ["La", "9b", 0.0158, 0.3419, 0.1626], ["Co", "3a", 0, 0, 0.4088], ["Rh", "3a", 0, 0, 0.2503], ["Rh", "3a", 0, 0, 0.7545], ["Pt", "3a", 0, 0, 0.9119]], "relaxed_in": "r²SCAN", "before_relaxation": {"source": "a calculated one from the Alexandria database", "space_group": "R3", "cell": {"a": 7.167, "c": 19.854}, "sites": [["La", "9b", 0.0019, 0.6632, 0], ["La", "9b", 0.0174, 0.3416, 0.1627], ["Co", "3a", 0, 0, 0.4096], ["Rh", "3a", 0, 0, 0.2501], ["Rh", "3a", 0, 0, 0.7537], ["Pt", "3a", 0, 0, 0.9115]]}}, "notes_on_the_results": {"notes": ["No lower state came from starting with parallel spins."]}, "run_times": {"relaxation_and_ground_state": ["The learned potential PET-OMat, first guess at the structure, which DFT may not use (10 atoms): 9 s on 4 vCPUs (AMD EPYC).", "r²SCAN single point, 4 runs (10 atoms): from 20 s (5×5×5 k-mesh, light settings) to 80 s (50 k-points, spin-polarised) on 4 vCPUs (AMD EPYC), summing to 2.9 min.", "r²SCAN single point (10 atoms, 7×7×7 k-mesh): 17 s on 16 vCPUs (AMD EPYC).", "r²SCAN relaxation (10 atoms, 162 k-points, 6 steps): 25 s on 16 vCPUs (AMD EPYC).", "r²SCAN single point with band energies (10 atoms, 196 k-points, bands at 145 k-points): 28 s on 16 vCPUs (AMD EPYC).", "r²SCAN single point with density of states (10 atoms, 4×4×4 k-mesh, 8×8×8 k-mesh for the density of states): 19 s on 16 vCPUs (AMD EPYC).", "r²SCAN+SOC single point with density of states (10 atoms, 4×4×4 k-mesh, 8×8×8 k-mesh for the density of states): 63 s on 16 vCPUs (AMD EPYC).", "Together these used 53 vCPU-minutes."]}}